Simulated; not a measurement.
{"formula": "LiBiCuO3", "space_group": "P-1", "property": "magnetic ground state among collinear orders", "method": {"name": "r²SCAN", "program": "dft", "known_error": "On insulators without a U in our tests, it told rightly whether a magnet has a net moment or is an antiferromagnet in 124 of 135, missed measured ordered moments by 0.4 μB on average, and gave an order to 9 of 22 that really have none. Its competing phases and elements may have used any of our builds. Put on one zero, their energies agreed within 0.13 meV per atom in nine of ten, but about one magnetic run in fifty ended in another state."}, "notes": ["The moments are spins alone, and a site's is that within a sphere whose radius is about 0.4 of its atom's shortest bond.", "A label such as O1 counts that element's sites, in the structure's order.", "The values with spin–orbit coupling rest on a further run, with no atom moved and the spins started along c. All the others leave it out.", "r²SCAN binds monovalent Cu in oxides too weakly against divalent Cu and the metal, by about 0.1 eV for each Cu atom in our test against measurement. So it makes Cu₂O unstable against CuO and Cu, though the real one is stable."], "caution": "Some of these results are doubtful; see the notes after them.", "structure": {"cell": {"a": 3.841, "b": 6.387, "c": 6.802, "alpha": 104.62, "beta": 90.47, "gamma": 97.6}, "sites": [["Li", "2i", 0.1907, 0.3553, 0.1217], ["Bi", "2i", 0.3753, 0.919, 0.2141], ["Cu", "2i", 0.2377, 0.4299, 0.6149], ["O", "2i", 0.2131, 0.281, 0.8282], ["O", "2i", 0.2606, 0.5604, 0.387], ["O", "2i", 0.2894, 0.8142, 0.8962]], "relaxed_in": "r²SCAN", "starting_structure": "a calculated one from the Alexandria database"}, "values": {"magnetic_order": "antiferromagnetic", "kind_of_order_is_decided_in_this_method": true, "net_moment_μB_per_formula_unit": 0.0, "site_moments_μB": {"Cu": [0.55, -0.55], "O1": [0.06, -0.06], "O2": [0.07, -0.07]}, "with_spin_orbit": {"sizes_of_spin_moments_μB": {"Cu": 0.55}}, "without_it_on_the_same_k_points": {"sizes_of_spin_moments_μB": {"Cu": 0.55}}, "list_of_orders": [{"order": "spins opposed in half of the Cu–Cu pairs at 2.76 Å, all at 3.84 Å, half at 5.65 Å, none at 6.39 Å and all at 6.80 Å", "energy_meV_per_magnetic_atom": -173}, {"order": "the ground state's order (spins opposed in half of the Cu–Cu pairs at 2.76 Å, all at 3.84 Å, half at 5.65 Å, none at 6.39 Å and none at 6.80 Å)", "energy_meV_per_magnetic_atom": -173}, {"order": "spins opposed in half of the Cu–Cu pairs at 2.76 Å, all at 3.84 Å, half at 5.65 Å, all at 6.39 Å and all at 6.80 Å", "energy_meV_per_magnetic_atom": -173}, {"order": "spins opposed in half of the Cu–Cu pairs at 2.76 Å, all at 3.84 Å, half at 5.65 Å, all at 6.39 Å and none at 6.80 Å", "energy_meV_per_magnetic_atom": -173}, {"order": "parallel spins", "energy_meV_per_magnetic_atom": 0}]}, "ground_state": {"method": "r²SCAN", "program": "dft", "energy_above_hull_meV_per_atom": 54}, "notes_on_the_results": {"notes": ["By their coarse meshes of k-points, the list's energies can be several meV off.", "The crystal's relaxation began in space group P2_1/m with 12 atoms in the primitive cell, and didn't keep that symmetry.", "Spins are parallel out to 2.75 Å, and opposed in all of the Cu–Cu pairs at 2.77 Å and in all at 3.84 Å. The spins form alternating (102) layers, 2.4 Å apart. The pairs that O bridges at over 140° are Cu–O–Cu at 3.84 Å (176°), all opposed.", "This is the lowest state found from 24 collinear starts. The list's distances and energies, per Cu, are from rougher runs with fewer k-points, on one structure from earlier in the search, far from the final one. With the two compared states relaxed and with the full k-points, this state lies 127 meV per Cu below the state without moments. The list leaves out further states, from −33 up. In the list, the state at 0 is a metal.", "The state without moments gains 72 meV per Cu by a distortion that changes the crystal's symmetry, to which an opposed order led, and the comparison allows for that.", "Without a U, the gap in r²SCAN of a compound with moments on an open d shell can be several times too narrow."]}}